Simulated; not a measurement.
{"formula": "C4H16I4N2O2Pb", "space_group": "P2_1/c", "property": "spin–orbit splittings at the band edges", "method": {"name": "r²SCAN with spin–orbit coupling", "program": "dft", "known_error": "In our tests on 11 semiconductors with no atom heavier than tellurium, r²SCAN's split-off energies were typically 5% under the measured ones (in Carrier and Wei, arXiv:cond-mat/0403409), while its gaps are usually too narrow, and its spin splittings have had only one test against measurement (Sakano et al., arXiv:1205.3005)."}, "notes": ["The bands, and so the gap, were made self-consistent with spin–orbit coupling, with no atom moved.", "The crystal has an inversion, which with time reversal keeps every level twofold, so no band's spins are split.", "Coordinates of k are in the reciprocal axes of the conventional cell.", "The remaining notes are on the crystal's structure and ground state.", "The gap in r²SCAN+rVV10 is typically 20 to 30% too narrow, by our tests.", "With spin–orbit coupling a gap in r²SCAN+rVV10 is usually too narrow, so it needn't be nearer the real one than the gap without."], "caution": "The crystal's structure or ground state is in some doubt; see the notes after the results.", "values": {"r²SCAN_gap_without_the_coupling_eV": 2.3, "r²SCAN_gap_with_the_coupling_eV": 1.41, "valence_top_at": "zone-boundary point k = (0.5, 0, 0)", "conduction_bottom_at": "zone-boundary point k = (0.5, 0, 0)", "valence_spin_splitting_meV": 0, "valence_spin_splitting_coefficient_α_eV_Å": 0, "conduction_spin_splitting_meV": 0, "conduction_spin_splitting_coefficient_α_eV_Å": 0}, "structure": {"cell": {"a": 10.097, "b": 8.972, "c": 8.88, "beta": 100.34}, "sites": [["N", "4e", 0.2829, 0.0763, 0.4768], ["H", "4e", 0.2064, 0.0097, 0.4215], ["H", "4e", 0.2507, 0.1854, 0.4734], ["H", "4e", 0.2497, 0.0579, 0.7033], ["H", "4e", 0.2617, 0.6973, 0.1034], ["H", "4e", 0.3624, 0.0737, 0.4187], ["H", "4e", 0.3881, 0.6671, 0.2667], ["H", "4e", 0.4189, 0.0928, 0.6832], ["H", "4e", 0.4555, 0.7241, 0.5426], ["Pb", "2a", 0, 0, 0], ["C", "4e", 0.3283, 0.029, 0.639], ["C", "4e", 0.3543, 0.6359, 0.1468], ["O", "4e", 0.4543, 0.6685, 0.0565], ["I", "4e", 0.0237, 0.6998, 0.8058], ["I", "4e", 0.3188, 0.0415, 0.0733]], "relaxed_in": "r²SCAN+rVV10", "starting_structure": "a measured one from the Crystallography Open Database"}, "ground_state": {"method": "r²SCAN+rVV10", "program": "dft", "energy_above_hull_meV_per_atom": 86, "magnetic_order": "none"}, "notes_on_the_results": {"notes": ["Without the coupling, neither edge is a threefold level that lies clear of the other bands, so no split-off energy is given.", "The remaining notes are on the crystal's structure and ground state.", "The ground state's band edges weren't searched for again with spin–orbit coupling, so its gap with that may be too wide."]}, "run_times": {"this_property": ["r²SCAN single point, 2 runs (58 atoms): 11 s (18 k-points) and 25 s (54 k-points) on 16 vCPUs (AMD EPYC).", "r²SCAN single point with band energies, 4 runs (58 atoms, 18 k-points): from 11 s (bands at 10 k-points) to 42 s (bands at 60 k-points) on 16 vCPUs (AMD EPYC), summing to 76 s.", "r²SCAN+SOC single point with band energies (58 atoms, 18 k-points, with a search for the band edges over many further k-points): 36 s on 16 vCPUs (AMD EPYC).", "Together these used 39 vCPU-minutes."]}}